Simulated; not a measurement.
{"material": "amorphous SiO₂/largely crystalline HfO₂ with an oxide layer of 75% Lu and 25% Ti", "family": "dipole layers between amorphous silica and largely crystalline hafnia", "design": {"dopant": "Lu", "codopant": "Ti", "share": 25}, "added_cations_1e14_per_cm2": {"Lu": 5.44, "Ti": 1.81}, "method": "Learned potentials made this structure. NEP89 quenched the two films, and PET-MAD relaxed them, and then, with every mass set to 25 u, melted the middle of the stack at 5000 K, held it at 3200 K for 4.5 ps, cooled it to 1400 K in 9 ps and then to 100 K, and relaxed it. r²SCAN at 500 eV (PAW, Γ point, dipole correction) then relaxed it for up to 12 steps, towards 0.12 eV/Å. Atoms tagged 0 stayed where the potentials put them, and those tagged 2 moved as one body. The undoped stacks' and crystalline oxides' values were calculated beforehand in the DFT code, with the same PAW files. A threshold shift is the vacuum step of a blank, which is the same stack with a layer of HfO₂, less this stack's.", "check_against_measurements": "This method missed its check: for six elements, differences between mean shifts were 0.32 V off, where 0.25 was allowed and predicting no change gives 0.44. That supports a large change's direction, and not its size. The other quantities are unchecked. No measured shift was compared for Lu. Measured with Ti alone, in other stacks: about +0.25 V for 1 nm of its oxide (Maeng et al., Applied Physics Letters 96, 082905, 2010).", "limits": "There is no silicon channel, gate metal or fixed charge, and the layer was put at the interface by hand. The potentials have no explicit long-range electrostatics. PET-MAD's energies favour large dipoles more than r²SCAN's do, so it probably exaggerates differences between layers. The slab's free faces can set its gap. The melt's height is fixed by an assumed volume for each oxide, which the added thickness mostly repeats.", "note": "This is one small glass. Its step scatters from glass to glass by 0.6 to 1.2 V, depending on the layer, so only the mean of many is a prediction. A state's shares are as the DFT code divides it among the atoms, and another division would give other shares.", "zero_of_the_shifts": "The blank only adds HfO₂ to HfO₂, which should shift nothing, yet its vacuum step lies 0.26 ± 0.05 V from that of the stack with no layer, for an unknown cause. So the zero of these shifts is unsure by about that much, and those from the blank were mostly more negative than the measured ones. This layer's mean shift is negative from the blank and positive from the stack with no layer, so the calculation doesn't show which way it moves a threshold.", "threshold_shift_of_all_cells_V": {"mean": -0.221, "standard_error": 0.071, "cells": 128, "mean_from_the_stack_with_no_layer": 0.044}, "r2SCAN": {"vacuum_step_hafnia_less_silica_eV": -1.72, "slab_gap_eV": 3.294, "highest_filled_state_shares": {"Si": 0.03, "O": 0.91, "Hf": 0.0, "Ti": 0.0, "Lu": 0.05}, "lowest_empty_state_shares": {"Si": 0.0, "O": 0.23, "Hf": 0.05, "Ti": 0.71, "Lu": 0.01}, "threshold_shift_V": 0.347, "largest_force_left_eV_per_angstrom": 0.116, "dopants": {"Lu": {"effective_coordination_number": 4.77, "oxygen_bond_angstrom": 2.169, "share_of_its_oxygens_on_Si": 0.43, "share_of_its_oxygens_on_Hf": 0.48}, "Ti": {"effective_coordination_number": 4.7, "oxygen_bond_angstrom": 1.895, "share_of_its_oxygens_on_Si": 0.0, "share_of_its_oxygens_on_Hf": 0.8}}, "Si_O_Si_bridges": 44, "oxygens_on_one_Si": 8, "O_O_bonds": 0}, "structure_from_the_learned_potentials": {"cell_angstrom": [10.5, 10.5, 29.0], "elements": "Si Si Si O Si O Si O O O O Si Si Si Si O O Si O Si Si O O Si O Si O O Si O O Si O Si O Si Si O Si Si Si O O O O O O O O Si O O O O Si O O O O O O O O O O O O O O O O O O Hf Hf O O O O O O O O O Hf O O O O O O O O Hf O O O Hf O Hf O O Hf O Hf Hf Hf O O O Hf O O Hf Hf O O Hf O O Hf Hf O O O Hf Hf O O Hf Hf O Hf O O O O Hf Hf O O Hf O O Ti Lu O O O Ti O Lu Lu O O O O O O O Lu Lu Lu O O", "tags": "101111000111011101011101101001101000010001110000010101001001000001010111211112112111222122212111221211221122222222112222112121111211212112121221111111111111111111111", "positions_angstrom": [[2.84, 7.152, 11.383], [4.583, 10.281, 6.2], [5.546, 6.062, 11.178], [6.638, 0.433, 13.303], [7.808, 9.767, 13.361], [8.448, 3.744, 10.131], [7.96, 3.932, 8.586], [3.571, 0.845, 5.442], [2.392, 4.998, 7.704], [2.429, 8.729, 11.232], [5.869, 6.807, 9.774], [8.161, 5.712, 13.109], [2.43, 1.911, 5.959], [2.946, 10.277, 11.354], [4.577, 3.048, 10.589], [3.085, 0.532, 9.903], [4.439, 0.126, 7.803], [1.667, 2.383, 11.918], [9.932, 1.533, 7.458], [9.125, 2.447, 10.879], [6.673, 1.977, 12.713], [4.42, 7.008, 11.944], [4.771, 2.489, 8.981], [8.941, 7.932, 11.498], [5.598, 2.18, 11.497], [3.667, 1.329, 8.604], [3.0, 6.521, 9.879], [2.744, 3.464, 5.531], [8.448, 7.494, 6.757], [6.934, 8.671, 14.212], [1.834, 0.755, 12.168], [3.612, 7.319, 6.487], [1.852, 6.37, 12.371], [7.721, 10.218, 6.018], [0.664, 5.128, 5.838], [2.115, 6.365, 8.536], [6.062, 6.389, 8.226], [8.196, 2.108, 12.15], [2.249, 4.91, 6.079], [8.604, 1.15, 8.312], [9.87, 1.815, 5.854], [1.577, 3.186, 13.358], [10.247, 8.435, 10.614], [8.606, 6.789, 10.323], [9.361, 3.34, 5.517], [0.924, 1.578, 5.39], [7.606, 2.42, 8.127], [9.434, 7.773, 8.035], [8.337, 8.736, 5.716], [9.916, 7.29, 9.46], [4.711, 6.505, 7.365], [4.971, 4.599, 10.766], [7.852, 10.403, 7.631], [4.259, 10.177, 12.228], [9.651, 4.77, 6.261], [9.295, 4.494, 7.833], [0.623, 6.293, 9.162], [6.132, 10.405, 5.673], [3.072, 6.178, 5.431], [9.267, 4.59, 12.835], [4.128, 8.732, 5.901], [7.008, 7.414, 7.451], [8.808, 6.131, 5.926], [6.715, 4.896, 8.215], [2.352, 7.602, 7.497], [7.941, 9.143, 11.834], [8.712, 0.802, 5.275], [9.14, 7.093, 12.883], [2.51, 1.845, 7.586], [9.014, 1.134, 9.874], [6.82, 5.889, 12.166], [0.224, 2.65, 11.19], [8.585, 1.661, 23.652], [3.113, 6.84, 19.541], [8.445, 10.401, 19.608], [7.727, 5.702, 14.648], [7.317, 7.494, 17.726], [8.555, 3.412, 21.697], [7.012, 0.038, 18.123], [9.613, 5.153, 20.042], [0.9, 8.647, 23.725], [5.72, 5.328, 16.638], [4.442, 8.628, 20.024], [4.612, 7.152, 14.895], [4.709, 5.149, 22.181], [8.588, 8.653, 23.661], [8.552, 10.4, 21.705], [4.45, 5.111, 20.025], [5.829, 3.403, 21.885], [3.339, 1.654, 23.664], [8.558, 6.911, 21.696], [4.413, 1.723, 20.129], [0.585, 6.906, 21.896], [3.031, 3.356, 19.559], [2.193, 6.669, 17.532], [7.166, 5.258, 19.528], [3.34, 8.644, 23.652], [7.299, 6.902, 23.278], [0.706, 1.428, 16.068], [9.965, 5.157, 22.183], [4.557, 3.416, 18.192], [4.106, 1.655, 16.07], [7.293, 3.407, 23.278], [3.306, 6.883, 21.704], [8.484, 6.984, 19.496], [3.008, 10.303, 19.632], [9.965, 8.652, 22.194], [3.299, 10.406, 21.707], [3.3, 3.394, 21.698], [3.338, 5.14, 23.658], [9.965, 1.655, 22.19], [0.898, 1.655, 23.72], [0.895, 5.155, 23.716], [7.296, 10.404, 23.286], [5.853, 8.792, 18.419], [9.902, 10.386, 18.118], [0.577, 3.405, 21.899], [2.05, 10.401, 23.295], [6.149, 8.65, 23.709], [0.578, 10.402, 21.912], [8.473, 3.457, 19.542], [3.786, 6.125, 16.265], [6.144, 5.154, 23.707], [1.91, 1.571, 19.631], [8.585, 5.161, 23.648], [0.657, 5.102, 17.798], [5.85, 1.671, 18.68], [6.948, 3.271, 17.929], [7.242, 1.722, 20.036], [2.048, 6.897, 23.288], [0.509, 8.643, 17.981], [1.935, 8.516, 19.57], [4.708, 1.654, 22.187], [9.725, 8.637, 19.959], [6.146, 1.66, 23.71], [9.723, 1.7, 19.95], [10.004, 6.796, 18.062], [4.716, 8.648, 22.185], [0.488, 1.66, 18.119], [5.824, 10.404, 21.901], [2.889, 9.886, 14.898], [2.049, 3.401, 23.286], [5.831, 6.899, 21.887], [1.909, 5.12, 19.541], [5.701, 4.965, 18.513], [0.603, 10.195, 14.823], [3.705, 4.376, 15.376], [9.86, 3.426, 18.014], [7.208, 8.692, 19.922], [3.647, 10.414, 16.469], [5.096, 9.237, 16.342], [4.785, 9.117, 13.916], [2.098, 2.979, 15.529], [9.227, 10.176, 13.937], [4.672, 6.831, 18.17], [4.516, 0.035, 18.336], [0.922, 4.873, 15.746], [0.398, 8.627, 16.071], [1.908, 3.284, 17.74], [6.321, 2.943, 13.934], [0.613, 5.169, 13.534], [6.767, 7.15, 15.67], [5.522, 3.335, 15.747], [2.995, 2.924, 11.094], [2.09, 10.242, 17.696]]}, "structure_after_r2SCAN": {"cell_angstrom": [10.5, 10.5, 29.0], "elements": "Si Si Si O Si O Si O O O O Si Si Si Si O O Si O Si Si O O Si O Si O O Si O O Si O Si O Si Si O Si Si Si O O O O O O O O Si O O O O Si O O O O O O O O O O O O O O O O O O Hf Hf O O O O O O O O O Hf O O O O O O O O Hf O O O Hf O Hf O O Hf O Hf Hf Hf O O O Hf O O Hf Hf O O Hf O O Hf Hf O O O Hf Hf O O Hf Hf O Hf O O O O Hf Hf O O Hf O O Ti Lu O O O Ti O Lu Lu O O O O O O O Lu Lu Lu O O", "tags": "101111000111011101011101101001101000010001110000010101001001000001010111211112112111222122212111221211221122222222112222112121111211212112121221111111111111111111111", "positions_angstrom": [[2.87, 7.221, 11.371], [4.583, 10.281, 6.2], [5.543, 6.079, 11.144], [6.732, 0.465, 13.153], [7.954, 9.837, 13.189], [8.478, 3.744, 10.12], [7.96, 3.932, 8.586], [3.571, 0.845, 5.442], [2.392, 4.998, 7.704], [2.462, 8.802, 11.306], [5.886, 6.842, 9.762], [8.12, 5.625, 13.078], [2.43, 1.911, 5.959], [2.959, 10.351, 11.315], [4.644, 3.066, 10.551], [2.97, 0.555, 9.85], [4.439, 0.126, 7.803], [1.718, 2.455, 11.868], [9.932, 1.533, 7.458], [9.215, 2.46, 10.816], [6.805, 2.02, 12.585], [4.435, 7.028, 11.905], [4.771, 2.489, 8.981], [8.98, 7.844, 11.464], [5.757, 2.232, 11.366], [3.667, 1.329, 8.604], [2.99, 6.6, 9.867], [2.744, 3.464, 5.531], [8.448, 7.494, 6.757], [7.117, 8.778, 14.096], [1.84, 0.815, 12.184], [3.612, 7.319, 6.487], [1.856, 6.448, 12.33], [7.721, 10.218, 6.018], [0.664, 5.128, 5.838], [2.115, 6.365, 8.536], [6.062, 6.389, 8.226], [8.351, 2.075, 12.112], [2.249, 4.91, 6.079], [8.604, 1.15, 8.312], [9.87, 1.815, 5.854], [1.608, 3.293, 13.27], [10.314, 8.319, 10.614], [8.632, 6.709, 10.296], [9.361, 3.34, 5.517], [0.924, 1.578, 5.39], [7.606, 2.42, 8.127], [9.434, 7.773, 8.035], [8.337, 8.736, 5.716], [9.931, 7.225, 9.43], [4.711, 6.505, 7.365], [4.964, 4.63, 10.715], [7.852, 10.403, 7.631], [4.346, 10.368, 12.052], [9.651, 4.77, 6.261], [9.295, 4.494, 7.833], [0.618, 6.215, 9.121], [6.132, 10.405, 5.673], [3.072, 6.178, 5.431], [9.23, 4.514, 12.832], [4.128, 8.732, 5.901], [7.008, 7.414, 7.451], [8.808, 6.131, 5.926], [6.715, 4.896, 8.215], [2.352, 7.602, 7.497], [8.01, 9.098, 11.714], [8.712, 0.802, 5.275], [9.142, 7.003, 12.865], [2.51, 1.845, 7.586], [9.066, 1.129, 9.853], [6.813, 5.874, 12.126], [0.318, 2.701, 11.073], [8.609, 1.992, 23.367], [3.121, 7.206, 19.284], [8.526, 10.706, 19.311], [7.609, 5.628, 14.608], [7.34, 7.746, 17.518], [8.578, 3.743, 21.412], [7.083, 0.35, 17.863], [9.697, 5.466, 19.694], [0.924, 8.978, 23.44], [5.679, 5.682, 16.459], [4.47, 8.94, 19.764], [4.632, 7.49, 14.739], [4.733, 5.48, 21.896], [8.612, 8.985, 23.376], [8.576, 10.732, 21.42], [4.476, 5.49, 19.777], [5.853, 3.734, 21.6], [3.363, 1.985, 23.379], [8.581, 7.242, 21.411], [4.452, 2.067, 19.84], [0.608, 7.237, 21.611], [3.071, 3.662, 19.299], [2.168, 7.058, 17.313], [7.221, 5.55, 19.271], [3.364, 8.976, 23.367], [7.322, 7.234, 22.993], [0.852, 1.722, 15.806], [9.988, 5.489, 21.898], [4.606, 3.797, 17.968], [4.325, 2.034, 15.959], [7.317, 3.738, 22.993], [3.329, 7.214, 21.419], [8.545, 7.315, 19.217], [3.038, 10.617, 19.36], [9.989, 8.984, 21.91], [3.323, 10.737, 21.422], [3.324, 3.725, 21.413], [3.362, 5.472, 23.373], [9.989, 1.986, 21.905], [0.922, 1.986, 23.435], [0.919, 5.486, 23.431], [7.32, 10.736, 23.001], [5.902, 9.112, 18.184], [10.001, 10.659, 17.827], [0.601, 3.736, 21.614], [2.073, 10.732, 23.01], [6.173, 8.982, 23.424], [0.602, 10.733, 21.627], [8.49, 3.763, 19.225], [3.742, 6.418, 16.01], [6.168, 5.485, 23.422], [1.939, 1.863, 19.348], [8.609, 5.493, 23.363], [0.661, 5.417, 17.641], [5.893, 1.991, 18.382], [7.003, 3.571, 17.599], [7.271, 2.072, 19.739], [2.072, 7.228, 23.003], [0.647, 8.918, 17.583], [1.948, 8.868, 19.319], [4.732, 1.986, 21.902], [9.748, 8.951, 19.711], [6.17, 1.991, 23.426], [9.755, 2.01, 19.652], [10.028, 7.145, 17.74], [4.74, 8.98, 21.9], [0.526, 1.962, 17.827], [5.848, 10.735, 21.616], [3.09, 10.302, 14.653], [2.073, 3.732, 23.001], [5.854, 7.23, 21.602], [1.951, 5.446, 19.287], [5.702, 5.34, 18.305], [0.814, 10.57, 14.427], [3.861, 4.684, 15.069], [9.885, 3.719, 17.708], [7.246, 9.015, 19.662], [3.802, 10.777, 16.246], [5.24, 9.605, 16.106], [4.976, 9.439, 13.784], [2.318, 3.266, 15.381], [9.379, 10.309, 13.671], [4.648, 7.201, 17.898], [4.601, 0.336, 18.127], [1.086, 5.172, 15.577], [0.643, 8.963, 15.686], [1.951, 3.594, 17.526], [6.473, 3.022, 13.761], [0.573, 5.286, 13.446], [6.811, 7.302, 15.51], [5.761, 3.726, 15.517], [3.089, 2.908, 11.099], [2.23, 10.517, 17.398]]}, "run_times": ["melt and quench of 2 cells with the learned potential PET-MAD, 64 runs (165 atoms): 2,186 to 5,502 s each on 4 vCPUs (AMD EPYC, Intel Xeon).", "r²SCAN relaxation, 128 runs (165 atoms): 105 to 862 s each on 16 vCPUs (AMD EPYC, Intel Xeon).", "HSE06 single point, 4 runs (165 atoms): 472 to 562 s each on 16 vCPUs (AMD EPYC)."]}